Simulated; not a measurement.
{"formula": "CsPuSnCl6", "space_group": "P312", "property": "Mössbauer parameters", "of": {"nucleus": "119Sn"}, "method": {"name": "r²SCAN", "program": "dft", "known_error": "In our tests its isomer shifts missed 27 measured ones by 0.12 mm/s on average, and its splittings were typically a quarter off, and too large for tin(II)."}, "notes": ["The parameters are for atoms at rest. Velocities are for the γ ray of 23.87 keV. They are calculated without the U, on the structure and in the magnetic order that r²SCAN+U gave. The splitting has the sign of eQVzz, for the excited level's tabulated quadrupole moment Q of −132 mb (Stone, IAEA, INDC(NDS)-0833, 2021).", "The hyperfine field rests on the calculated magnetic order, leaves out its orbital and dipolar parts, and isn't given as a value. At Sb in Pd₂MnSb it was 15% too large (Phys. Rev. C 13, OSTI 7362589).", "The isomer shift is against CaSnO₃ or SnO₂, from the density at the nucleus by a straight line that is fitted to the measured shifts of 27 sites. How well it ranks similar crystals hasn't been tested.", "Spin–orbit coupling is left out, which can move the gradients at and beside Pu and Sn. In our tests it moved some heavy elements' by next to nothing, and Bi's in Bi₂Se₃ by over half.", "The gradients are those of the magnetic state, whose order, uneven filling of the orbitals or slight distortion can give a site a gradient or an asymmetry that the structure's symmetry forbids.", "The remaining notes are on the crystal's structure and ground state.", "With spin–orbit coupling a gap in r²SCAN+U is usually too narrow, so it needn't be nearer the real one than the gap without.", "r²SCAN+U can choose the wrong magnetic order, or give one to a crystal that really has none."], "caution": "The crystal's structure or ground state is in some doubt; see the notes after the results.", "values": {"sites": {"Sn": {"isomer_shift_mm_per_s": 4.37, "quadrupole_splitting_mm_per_s": -0.09, "Vzz_1e21_V_per_m2": 1.13, "asymmetry": 0.14, "Vzz_axis": "at 52° to its shortest bond (to Cl)", "contact_hyperfine_field_T": null}}}, "structure": {"cell": {"a": 7.381, "c": 7.435}, "sites": [["Cs", "1a", 0, 0, 0], ["Pu", "1d", "1/3", "2/3", 0.5], ["Sn", "1f", "2/3", "1/3", 0.5], ["Cl", "6l", 0.0108, 0.38, 0.2913]], "relaxed_in": "r²SCAN+U (U = 1 eV on Pu)", "starting_structure": "a calculated one from the Alexandria database"}, "ground_state": {"method": "r²SCAN+U", "program": "dft", "energy_above_hull_meV_per_atom": 37, "magnetic_order": "ferromagnetic", "kind_of_order_is_decided_in_this_method": false}, "notes_on_the_results": {"notes": ["At Sn the calculation gives a contact hyperfine field of −4.9 T, counted as positive along the crystal's net spin moment.", "By Löwdin's projections, Sn's valence shell holds 1.95 s and 1.26 p electrons, of which the p orbital along the axis of Vzz holds 0.41 electrons, and the two across it 0.42 each on average. These counts move charge from anions to cations, so they compare only between sites with like neighbours, and to about 0.03 electron. In our tests an imbalance of under 0.2 electron followed the gradient poorly. In a few test crystals an s electron was worth about +3.6 mm/s of shift, and a p electron −0.4.", "The remaining notes are on the crystal's structure and ground state.", "The ground state's moments on plutonium are the spins alone, without the orbital moments that spin–orbit coupling brings. The real moments on plutonium, and their order, may be quite different, or they may vanish.", "The magnetic order is undecided, since the lowest states are too close to rank with confidence. The spins lie 7.3 Å or more apart and hardly couple, so they would be paramagnetic at all but the lowest temperatures.", "An order of the f orbitals strains the crystal by up to 1.9% and shifts atoms by up to 0.10 Å, which is averaged out in the structure that is given.", "The electrons with a U may settle in several states, and this is the lowest that a search found in this cell. An order of f orbitals can distort a crystal far more here than it really does."]}, "run_times": {"this_property": ["r²SCAN single point (9 atoms, 36 k-points, spin-polarised): 78 s on 4 vCPUs (Intel Xeon).", "r²SCAN single point, 2 runs (9 atoms, 5×5×5 k-mesh, spin-polarised): 23 to 54 s each on 16 vCPUs (AMD EPYC).", "r²SCAN single point with electric field gradients (9 atoms, 5×5×5 k-mesh, spin-polarised): 23 s on 16 vCPUs (AMD EPYC).", "Together these used 32 vCPU-minutes."]}}